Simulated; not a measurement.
{"formula": "AlPO4", "space_group": "P6_3mc", "property": "effective masses", "method": {"name": "r²SCAN without spin–orbit coupling or phonons, as the bare bands' conductivity masses, averaged over each edge's carriers at 300 K", "program": "The DFT code and BoltzTraP2 26.3.1", "known_error": "In our tests against HSE06 with spin–orbit coupling, r²SCAN's mean masses were 8% off for the electrons of 12 semiconductors and 13% off for the holes of nine, which were mostly too light."}, "notes": ["A carrier's mass is the harmonic mean over directions.", "The distance to the next band is the least at one k-point, among the states within 0.1 eV of the edge.", "The remaining notes are on the crystal's structure and ground state.", "The gap in r²SCAN is typically 20 to 30% too narrow, by our tests."], "caution": "The crystal's structure or ground state is in some doubt; see the notes after the results.", "values": {"electron_mass_mₑ": 0.63, "electron_density_of_states_mass_mₑ": 0.62, "effective_density_of_conduction_states_at_300_K_per_cm3": 1.2e+19, "conduction_bottom_at": "Γ", "distance_to_the_next_conduction_band_eV": 1.67, "hole_mass_mₑ": 2.4, "hole_masses_by_direction_mₑ": {"in the ab plane": 2.5, "along c": 2.3}, "hole_density_of_states_mass_mₑ": 11, "effective_density_of_valence_states_at_300_K_per_cm3": 8.8e+20, "valence_top_at": "Γ", "distance_to_the_next_valence_band_eV": 0.0}, "structure": {"cell": {"a": 5.299, "c": 8.641}, "sites": [["Al", "2b", "1/3", "2/3", 0], ["P", "2b", "1/3", "2/3", 0.3753], ["O", "2b", "1/3", "2/3", 0.1996], ["O", "6c", 0.4893, 0.5107, 0.4339]], "relaxed_in": "r²SCAN", "starting_structure": "a calculated one from the Materials Project"}, "ground_state": {"method": "r²SCAN", "program": "dft", "energy_above_hull_meV_per_atom": 25, "magnetic_order": "none"}, "notes_on_the_results": {"notes": ["The remaining notes are on the crystal's structure and ground state.", "The crystal lies 25 meV per atom above another structure of this formula, a measured one (COD 9010367) in space group P3_121."]}, "run_times": {"this_property": ["r²SCAN single point with band energies (12 atoms, 75 k-points, bands at 30 k-points): 14 s on 4 vCPUs (AMD EPYC).", "r²SCAN single point with band energies, 4 runs (12 atoms, 75 k-points): from 8 s (bands at 172 k-points) to 13 s (bands at 320 k-points) on 16 vCPUs (AMD EPYC), summing to 40 s.", "BoltzTraP2, band interpolation and Boltzmann transport (12 atoms, 7 bands, 356 irreducible k-points): 7 s on 4 vCPUs (AMD EPYC).", "Together these used 12 vCPU-minutes."]}}